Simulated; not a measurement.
{"formula": "Y2HfIr4Ge3", "space_group": "P-4m2", "property": "Mössbauer parameters", "of": {"nucleus": "193Ir"}, "method": {"name": "r²SCAN", "program": "dft", "known_error": "These runs use's own PAW data, which differ from the ground state's."}, "notes": ["Spin–orbit coupling is left out, which can move the gradients at and beside Hf and Ir. In our tests it moved some heavy elements' by next to nothing, and Bi's in Bi₂Se₃ by over half."], "values": {"sites": {"Ir1": {"isomer_shift_mm_per_s": -0.4, "quadrupole_splitting_mm_per_s": 2.31, "Vzz_1e21_V_per_m2": 15.0, "asymmetry": 0, "Vzz_axis": "along c"}, "Ir2": {"isomer_shift_mm_per_s": -0.4, "quadrupole_splitting_mm_per_s": 2.02, "Vzz_1e21_V_per_m2": 13.1, "asymmetry": 0, "Vzz_axis": "along c"}, "Ir3": {"isomer_shift_mm_per_s": 1.23, "quadrupole_splitting_mm_per_s": 5.71, "Vzz_1e21_V_per_m2": 36.9, "asymmetry": 0.14, "Vzz_axis": "at right angles to c"}}, "mean_isomer_shift_mm_per_s": 0.41}, "structure": {"cell": {"a": 4.104, "c": 10.932}, "sites": [["Y", "2g", 0, 0.5, 0.2697], ["Hf", "1a", 0, 0, 0], ["Ir", "1c", 0.5, 0.5, 0.5], ["Ir", "1d", 0, 0, 0.5], ["Ir", "2g", 0, 0.5, 0.8497], ["Ge", "1b", 0.5, 0.5, 0], ["Ge", "2g", 0, 0.5, 0.6268]], "relaxed_in": "r²SCAN", "starting_structure": "a calculated one from the Alexandria database"}, "ground_state": {"method": "r²SCAN", "program": "dft", "energy_above_hull_meV_per_atom": 54, "magnetic_order": "none"}, "notes_on_the_results": {"notes": ["The parameters are for atoms at rest. Velocities are for the γ ray of 73 keV. The splitting has the sign of eQVzz, for the ground level's tabulated quadrupole moment Q of +751 mb (Stone, IAEA, INDC(NDS)-0833, 2021). A site's number counts its element's sites in the structure's order.", "By Löwdin's projections in the DFT code, Ir1's d orbitals hold 8.12 electrons, and dxy + dx²−y² − (dxz + dyz)/2 − dz² is −0.18, with z along the axis of Vzz; Ir2's d orbitals hold 8.09 electrons, and dxy + dx²−y² − (dxz + dyz)/2 − dz² is −0.10, with z along the axis of Vzz; Ir3's d orbitals hold 8.12 electrons, and dxy + dx²−y² − (dxz + dyz)/2 − dz² is −0.04, with z along the axis of Vzz. These counts move charge from anions to cations, so they compare only between sites with like neighbours, and to about 0.03 electron. A positive imbalance makes Vzz more positive, but uneven p orbitals, which aren't counted, often outweigh it.", "The isomer shift is against Ir metal, from the density at the nucleus by a straight line that is fitted to the measured shifts of 7 sites. So few sites make the known error itself unsure, and five of them are complex ions, which we calculated in salts of our own choice."]}, "run_times": {"this_property": ["r²SCAN single point with electric field gradients (10 atoms, 2,250 k-points): 3.2 min on 4 vCPUs (Intel Xeon).", "r²SCAN single point with electric field gradients on a coarser k-mesh as a check (10 atoms, 968 k-points): 67 s on 4 vCPUs (Intel Xeon).", "r²SCAN single point (10 atoms, 486 k-points): 49 s on 4 vCPUs (Intel Xeon).", "Together these used 20 vCPU-minutes."]}}